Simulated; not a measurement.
{"formula": "Sr2CmRuO6", "space_group": "P2_1/c", "property": "band gap", "method": {"name": "HSE06, without phonons or spin–orbit coupling", "program": "dft", "known_error": "We have no test on such magnets, and in our tests on four magnetic dioxides of actinides HSE06 missed the measured gap by 0.3 eV on average."}, "notes": ["HSE06 with spin–orbit coupling isn't set up here for magnets.", "The remaining notes are on the crystal's structure and ground state.", "Nearly all the compounds of Cm from which the hull is built are copies of like elements' compounds, so a missing competing phase is likelier than usual.", "The ground state's two gaps alone don't show whether spin–orbit coupling has inverted the bands.", "The magnetic orders were compared without spin–orbit coupling, which is strong on Ru, and can change which is lowest.", "r²SCAN can choose the wrong magnetic order, or give one to a crystal that really has none."], "caution": "Some of these results are doubtful; see the notes after them.", "structure": {"cell": {"a": 5.81, "b": 5.888, "c": 10.049, "beta": 124.82}, "sites": [["Sr", "4e", 0.2609, 0.0405, 0.7509], ["Cm", "2a", 0, 0, 0], ["Ru", "2d", 0.5, 0, 0.5], ["O", "4e", 0.1885, 0.0228, 0.27], ["O", "4e", 0.2726, 0.6931, 0.0422], ["O", "4e", 0.3556, 0.2287, 0.0446]], "relaxed_in": "r²SCAN", "starting_structure": "a guess, made by putting other elements into another crystal's structure, with its cell estimated from like compounds, by learned potentials and a fit to DFT's volumes"}, "values": {"band_gap_eV": 1.63, "gap_type": "direct", "valence_top_at": "Γ", "conduction_bottom_at": "Γ", "least_direct_gap_eV": 1.63, "band_gap_with_spin_orbit_eV": null}, "ground_state": {"method": "r²SCAN", "program": "dft", "energy_above_hull_meV_per_atom": 0, "band_gap_eV": 0.55, "band_gap_with_spin_orbit_eV": 0.2, "magnetic_order": "ferrimagnetic"}, "notes_on_the_results": {"notes": ["Both edges belong to the majority spin.", "HSE06 can hold up moments and open a false gap in a compound of a 4d or 5d metal that is really a metal, as many ruthenates and molybdates are."]}, "run_times": {"this_property": ["HSE06 single point with band energies (20 atoms, 24 k-points, bands at 9 k-points, spin-polarised): 3.0 min on 16 vCPUs (AMD EPYC)."]}}